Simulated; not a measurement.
{"series": "Ions by the loss of X from GeX4, in the gas", "what_changes": "the ligand X", "about": "These values are gathered from the members' own records, and the series may have further members that aren't given here. A pair of members is compared in the methods that have both. The methods disagree on it if two put it in opposite orders, each by more than any stated margin, and it's otherwise too close to tell if one is within that margin. Signs are counted likewise. A percentage is null where the mean size is within the margin. Agreement between methods doesn't show that they're right.", "quantities": [{"quantity": "the threshold at 0 K of dissociative attachment, with the electron on what is lost, in eV", "methods_and_checks": ["A threshold is the least energy that an electron has to bring for the parts at rest, with no barrier or resonance calculated, and a negative one means that the step gives out energy. Single points in PySCF, in a triple-zeta basis with diffuse functions (quadruple zeta for CCSD(T)), on ωB97X-D3(BJ) structures, with a shared spin–orbit shift and, unless the value is vertical, zero-point energy. A member may never have been made. Each ion has the lowest form that any start reached. Other isomers weren't searched for, and may lie lower. Thresholds of attachment aren't checked against measurements."], "members": [{"member": "e⁻ + GeH4 → GeH3 + H⁻ (X = H)", "ωB97M-V": 2.79, "PBE0-D3(BJ)": 2.88, "r²SCAN-D4": 2.8, "B2GP-PLYP-D3(BJ)": 3.01, "CCSD(T)": 2.88}, {"member": "e⁻ + GeMe4 → GeMe3 + CH3⁻ (X = Me)", "ωB97M-V": 3.39, "PBE0-D3(BJ)": 3.42, "r²SCAN-D4": 3.3, "B2GP-PLYP-D3(BJ)": 3.45, "CCSD(T)": 3.43}, {"member": "e⁻ + GeEt4 → GeEt3 + C2H5⁻ (X = Et)", "ωB97M-V": 3.52, "PBE0-D3(BJ)": 3.53, "r²SCAN-D4": 3.4, "B2GP-PLYP-D3(BJ)": 3.59, "CCSD(T)": 3.57}, {"member": "e⁻ + Ge(vinyl)4 → Ge(vinyl)3 + C2H3⁻ (X = vinyl, vinyl)", "ωB97M-V": 2.96, "PBE0-D3(BJ)": 2.97, "r²SCAN-D4": 2.81, "B2GP-PLYP-D3(BJ)": 3.1}, {"member": "e⁻ + Ge(SiH3)4 → Ge(SiH3)3 + SiH3⁻ (X = SiH3, silyl)", "ωB97M-V": 1.54, "PBE0-D3(BJ)": 1.61, "r²SCAN-D4": 1.52, "B2GP-PLYP-D3(BJ)": 1.76, "CCSD(T)": 1.62}, {"member": "e⁻ + GeF4 → GeF3 + F⁻ (X = F)", "ωB97M-V": 1.86, "PBE0-D3(BJ)": 1.86, "r²SCAN-D4": 1.88, "B2GP-PLYP-D3(BJ)": 1.93, "CCSD(T)": 2.09}, {"member": "e⁻ + GeCl4 → GeCl3 + Cl⁻ (X = Cl)", "ωB97M-V": 0.18, "PBE0-D3(BJ)": 0.19, "r²SCAN-D4": 0.11, "B2GP-PLYP-D3(BJ)": 0.25, "CCSD(T)": 0.31}, {"member": "e⁻ + GeBr4 → GeBr3 + Br⁻ (X = Br)", "ωB97M-V": -0.26, "PBE0-D3(BJ)": -0.24, "r²SCAN-D4": -0.34, "B2GP-PLYP-D3(BJ)": -0.17, "CCSD(T)": -0.17}, {"member": "e⁻ + GeI4 → GeI3 + I⁻ (X = I)", "ωB97M-V": -0.72, "PBE0-D3(BJ)": -0.69, "r²SCAN-D4": -0.84, "B2GP-PLYP-D3(BJ)": -0.58, "CCSD(T)": -0.68}, {"member": "e⁻ + Ge(NCO)4 → Ge(NCO)3 + NCO⁻ (X = NCO, isocyanato)", "ωB97M-V": 0.61, "PBE0-D3(BJ)": 0.6, "r²SCAN-D4": 0.51, "B2GP-PLYP-D3(BJ)": 0.66}, {"member": "e⁻ + Ge(NH2)4 → Ge(NH2)3 + NH2⁻ (X = NH2, amido)", "ωB97M-V": 3.09, "PBE0-D3(BJ)": 3.07, "r²SCAN-D4": 2.92, "B2GP-PLYP-D3(BJ)": 3.12, "CCSD(T)": 3.14}, {"member": "e⁻ + Ge(NHMe)4 → Ge(NHMe)3 + NHMe⁻ (X = NHMe, methylamido)", "ωB97M-V": 3.04, "PBE0-D3(BJ)": 2.96, "r²SCAN-D4": 2.78, "B2GP-PLYP-D3(BJ)": 3.08}, {"member": "e⁻ + Ge(NMe2)4 → Ge(NMe2)3 + NMe2⁻ (X = NMe2, dimethylamido)", "ωB97M-V": 2.67, "PBE0-D3(BJ)": 2.5, "r²SCAN-D4": 2.26, "B2GP-PLYP-D3(BJ)": 2.69}, {"member": "e⁻ + Ge(OH)4 → Ge(OH)3 + OH⁻ (X = OH, hydroxo)", "ωB97M-V": 2.71, "PBE0-D3(BJ)": 2.71, "r²SCAN-D4": 2.63, "B2GP-PLYP-D3(BJ)": 2.73, "CCSD(T)": 2.83}, {"member": "e⁻ + Ge(OMe)4 → Ge(OMe)3 + OCH3⁻ (X = OMe, methoxo)", "ωB97M-V": 2.34, "PBE0-D3(BJ)": 2.24, "r²SCAN-D4": 2.13, "B2GP-PLYP-D3(BJ)": 2.42, "CCSD(T)": 2.53}, {"member": "e⁻ + Ge(OEt)4 → Ge(OEt)3 + OEt⁻ (X = OEt, ethoxo)", "ωB97M-V": 2.32, "PBE0-D3(BJ)": 2.19, "r²SCAN-D4": 2.07, "B2GP-PLYP-D3(BJ)": 2.36}, {"member": "e⁻ + Ge(SH)4 → Ge(SH)3 + SH⁻ (X = SH, sulfanyl)", "ωB97M-V": 0.8, "PBE0-D3(BJ)": 0.83, "r²SCAN-D4": 0.71, "B2GP-PLYP-D3(BJ)": 0.89, "CCSD(T)": 0.87}, {"member": "e⁻ + Ge(SMe)4 → Ge(SMe)3 + SMe⁻ (X = SMe, methanethiolato)", "ωB97M-V": 1.3, "PBE0-D3(BJ)": 1.34, "r²SCAN-D4": 1.21, "B2GP-PLYP-D3(BJ)": 1.41}], "agreement": {"margin": 0.05, "all methods": {"on_each_member's_sign": {"agree": 18, "disagree": 0}, "on_each_pair's_order": {"agree": 145, "disagree": 0, "too_close_to_tell": 8}}, "PBE0-D3(BJ) against ωB97M-V": {"on_each_member's_sign": {"agree": 18, "disagree": 0}, "on_each_pair's_order": {"agree": 149, "disagree": 0, "too_close_to_tell": 4}, "mean_difference": -0.00944, "mean_absolute_difference_as_percent_of_the_mean_size": 2.4, "mean_absolute_difference_in_changes_between_members_as_percent_of_their_mean_size": 4.9}, "r²SCAN-D4 against ωB97M-V": {"on_each_member's_sign": {"agree": 18, "disagree": 0}, "on_each_pair's_order": {"agree": 147, "disagree": 0, "too_close_to_tell": 6}, "mean_difference": -0.127, "mean_absolute_difference_as_percent_of_the_mean_size": 6.5, "mean_absolute_difference_in_changes_between_members_as_percent_of_their_mean_size": 7.6}, "B2GP-PLYP-D3(BJ) against ωB97M-V": {"on_each_member's_sign": {"agree": 18, "disagree": 0}, "on_each_pair's_order": {"agree": 148, "disagree": 0, "too_close_to_tell": 5}, "mean_difference": 0.0867, "mean_absolute_difference_as_percent_of_the_mean_size": 4.3, "mean_absolute_difference_in_changes_between_members_as_percent_of_their_mean_size": 4.4}, "CCSD(T) against ωB97M-V": {"on_each_member's_sign": {"agree": 12, "disagree": 0}, "on_each_pair's_order": {"agree": 65, "disagree": 0, "too_close_to_tell": 1}, "mean_difference": 0.0983, "mean_absolute_difference_as_percent_of_the_mean_size": 5.1, "mean_absolute_difference_in_changes_between_members_as_percent_of_their_mean_size": 3.9}}}, {"quantity": "the threshold at 0 K of dissociative ionisation, in eV", "methods_and_checks": ["A threshold is the least energy that an electron has to bring for the parts at rest, with no barrier or resonance calculated, and a negative one means that the step gives out energy. Single points in PySCF, in a triple-zeta basis with diffuse functions (quadruple zeta for CCSD(T)), on ωB97X-D3(BJ) structures, with a shared spin–orbit shift and, unless the value is vertical, zero-point energy. A member may never have been made. Each ion has the lowest form that any start reached. Other isomers weren't searched for, and may lie lower. The check that follows covers only the members that are marked as within it. On 16 measured thresholds of dissociative ionisation (of halomethanes, three hydrides and three carbonyls), ωB97M-V is off by a mean of 0.25 eV (2.1%), which passes the limit of 3% that was set beforehand, as do its trends."], "members": [{"member": "e⁻ + GeH4 → GeH3⁺ + H + 2 e⁻ (X = H)", "ωB97M-V": 11.45, "PBE0-D3(BJ)": 11.47, "r²SCAN-D4": 11.63, "B2GP-PLYP-D3(BJ)": 11.42, "CCSD(T)": 11.58}, {"member": "e⁻ + GeMe4 → GeMe3⁺ + CH3 + 2 e⁻ (X = Me)", "ωB97M-V": 9.68, "PBE0-D3(BJ)": 9.61, "r²SCAN-D4": 9.53, "B2GP-PLYP-D3(BJ)": 9.65, "CCSD(T)": 9.81}, {"member": "e⁻ + GeEt4 → GeEt3⁺ + C2H5 + 2 e⁻ (X = Et)", "ωB97M-V": 9.29, "PBE0-D3(BJ)": 9.17, "r²SCAN-D4": 9.08, "B2GP-PLYP-D3(BJ)": 9.28, "CCSD(T)": 9.46}, {"member": "e⁻ + Ge(vinyl)4 → Ge(vinyl)3⁺ + C2H3 + 2 e⁻ (X = vinyl, vinyl)", "ωB97M-V": 9.74, "PBE0-D3(BJ)": 9.62, "r²SCAN-D4": 9.5, "B2GP-PLYP-D3(BJ)": 9.72}, {"member": "e⁻ + Ge(SiH3)4 → Ge(SiH3)3⁺ + SiH3 + 2 e⁻ (X = SiH3, silyl)", "ωB97M-V": 10.01, "PBE0-D3(BJ)": 10.02, "r²SCAN-D4": 10.01, "B2GP-PLYP-D3(BJ)": 10.03, "CCSD(T)": 10.12}, {"member": "e⁻ + GeF4 → GeF3⁺ + F + 2 e⁻ (X = F)", "ωB97M-V": 15.32, "PBE0-D3(BJ)": 15.23, "r²SCAN-D4": 15.37, "B2GP-PLYP-D3(BJ)": 15.36, "CCSD(T)": 15.46}, {"member": "e⁻ + GeCl4 → GeCl3⁺ + Cl + 2 e⁻ (X = Cl)", "ωB97M-V": 12.26, "PBE0-D3(BJ)": 12.24, "r²SCAN-D4": 12.28, "B2GP-PLYP-D3(BJ)": 12.22, "CCSD(T)": 12.27}, {"member": "e⁻ + GeBr4 → GeBr3⁺ + Br + 2 e⁻ (X = Br)", "ωB97M-V": 11.1, "PBE0-D3(BJ)": 11.16, "r²SCAN-D4": 11.19, "B2GP-PLYP-D3(BJ)": 11.13, "CCSD(T)": 11.15}, {"member": "e⁻ + GeI4 → GeI3⁺ + I + 2 e⁻ (X = I)", "ωB97M-V": 9.85, "PBE0-D3(BJ)": 9.91, "r²SCAN-D4": 9.83, "B2GP-PLYP-D3(BJ)": 9.85, "CCSD(T)": 9.8}, {"member": "e⁻ + Ge(NCO)4 → Ge(NCO)3⁺ + NCO + 2 e⁻ (X = NCO, isocyanato)", "ωB97M-V": 12.14, "PBE0-D3(BJ)": 12.14, "r²SCAN-D4": 12.08, "B2GP-PLYP-D3(BJ)": 12.32}, {"member": "e⁻ + Ge(NH2)4 → Ge(NH2)3⁺ + NH2 + 2 e⁻ (X = NH2, amido)", "ωB97M-V": 9.79, "PBE0-D3(BJ)": 9.69, "r²SCAN-D4": 9.66, "B2GP-PLYP-D3(BJ)": 9.77, "CCSD(T)": 9.88}, {"member": "e⁻ + Ge(NHMe)4 → Ge(NHMe)3⁺ + NHMe + 2 e⁻ (X = NHMe, methylamido)", "ωB97M-V": 9.08, "PBE0-D3(BJ)": 8.94, "r²SCAN-D4": 8.87, "B2GP-PLYP-D3(BJ)": 9.04}, {"member": "e⁻ + Ge(NMe2)4 → Ge(NMe2)3⁺ + NMe2 + 2 e⁻ (X = NMe2, dimethylamido)", "ωB97M-V": 8.73, "PBE0-D3(BJ)": 8.55, "r²SCAN-D4": 8.43, "B2GP-PLYP-D3(BJ)": 8.67}, {"member": "e⁻ + Ge(OH)4 → Ge(OH)3⁺ + OH + 2 e⁻ (X = OH, hydroxo)", "ωB97M-V": 12.11, "PBE0-D3(BJ)": 12.0, "r²SCAN-D4": 12.04, "B2GP-PLYP-D3(BJ)": 12.11, "CCSD(T)": 12.23}, {"member": "e⁻ + Ge(OMe)4 → Ge(OMe)3⁺ + OCH3 + 2 e⁻ (X = OMe, methoxo)", "ωB97M-V": 10.89, "PBE0-D3(BJ)": 10.74, "r²SCAN-D4": 10.71, "B2GP-PLYP-D3(BJ)": 10.89, "CCSD(T)": 11.03}, {"member": "e⁻ + Ge(OEt)4 → Ge(OEt)3⁺ + OEt + 2 e⁻ (X = OEt, ethoxo)", "note": "OEt keeps 1 imaginary mode, of up to 64i cm⁻¹, which pushing the atoms that way didn't remove.", "ωB97M-V": 10.62, "PBE0-D3(BJ)": 10.42, "r²SCAN-D4": 10.37, "B2GP-PLYP-D3(BJ)": 10.61}, {"member": "e⁻ + Ge(SH)4 → Ge(SH)3⁺ + SH + 2 e⁻ (X = SH, sulfanyl)", "ωB97M-V": 10.06, "PBE0-D3(BJ)": 10.06, "r²SCAN-D4": 10.01, "B2GP-PLYP-D3(BJ)": 10.03, "CCSD(T)": 10.1}, {"member": "e⁻ + Ge(SMe)4 → Ge(SMe)3⁺ + SMe + 2 e⁻ (X = SMe, methanethiolato)", "ωB97M-V": 9.36, "PBE0-D3(BJ)": 9.3, "r²SCAN-D4": 9.19, "B2GP-PLYP-D3(BJ)": 9.33}], "agreement": {"margin": 0.05, "all methods": {"on_each_member's_sign": {"agree": 18, "disagree": 0}, "on_each_pair's_order": {"agree": 144, "disagree": 2, "too_close_to_tell": 7}}, "PBE0-D3(BJ) against ωB97M-V": {"on_each_member's_sign": {"agree": 18, "disagree": 0}, "on_each_pair's_order": {"agree": 149, "disagree": 0, "too_close_to_tell": 4}, "mean_difference": -0.0672, "mean_absolute_difference_as_percent_of_the_mean_size": 0.8, "mean_absolute_difference_in_changes_between_members_as_percent_of_their_mean_size": 5.5}, "r²SCAN-D4 against ωB97M-V": {"on_each_member's_sign": {"agree": 18, "disagree": 0}, "on_each_pair's_order": {"agree": 149, "disagree": 0, "too_close_to_tell": 4}, "mean_difference": -0.0944, "mean_absolute_difference_as_percent_of_the_mean_size": 1.2, "mean_absolute_difference_in_changes_between_members_as_percent_of_their_mean_size": 9.0}, "B2GP-PLYP-D3(BJ) against ωB97M-V": {"on_each_member's_sign": {"agree": 18, "disagree": 0}, "on_each_pair's_order": {"agree": 148, "disagree": 1, "too_close_to_tell": 4}, "mean_difference": -0.00278, "mean_absolute_difference_as_percent_of_the_mean_size": 0.3, "mean_absolute_difference_in_changes_between_members_as_percent_of_their_mean_size": 2.8}, "CCSD(T) against ωB97M-V": {"on_each_member's_sign": {"agree": 12, "disagree": 0}, "on_each_pair's_order": {"agree": 62, "disagree": 1, "too_close_to_tell": 3}, "mean_difference": 0.09, "mean_absolute_difference_as_percent_of_the_mean_size": 0.9, "mean_absolute_difference_in_changes_between_members_as_percent_of_their_mean_size": 4.1}}}, {"quantity": "the threshold at 0 K of dissociative attachment, with the electron on what remains, in eV", "methods_and_checks": ["A threshold is the least energy that an electron has to bring for the parts at rest, with no barrier or resonance calculated, and a negative one means that the step gives out energy. Single points in PySCF, in a triple-zeta basis with diffuse functions (quadruple zeta for CCSD(T)), on ωB97X-D3(BJ) structures, with a shared spin–orbit shift and, unless the value is vertical, zero-point energy. A member may never have been made. Each ion has the lowest form that any start reached. Other isomers weren't searched for, and may lie lower. Thresholds of attachment aren't checked against measurements."], "members": [{"member": "e⁻ + GeH4 → GeH3⁻ + H (X = H)", "ωB97M-V": 1.92, "PBE0-D3(BJ)": 1.88, "r²SCAN-D4": 1.9, "B2GP-PLYP-D3(BJ)": 2.0, "CCSD(T)": 2.0}, {"member": "e⁻ + GeMe4 → GeMe3⁻ + CH3 (X = Me)", "ωB97M-V": 2.22, "PBE0-D3(BJ)": 2.24, "r²SCAN-D4": 2.04, "B2GP-PLYP-D3(BJ)": 2.24, "CCSD(T)": 2.22}, {"member": "e⁻ + GeEt4 → GeEt3⁻ + C2H5 (X = Et)", "ωB97M-V": 1.95, "PBE0-D3(BJ)": 1.95, "r²SCAN-D4": 1.72, "B2GP-PLYP-D3(BJ)": 2.0, "CCSD(T)": 1.99}, {"member": "e⁻ + Ge(vinyl)4 → Ge(vinyl)3⁻ + C2H3 (X = vinyl, vinyl)", "ωB97M-V": 2.0, "PBE0-D3(BJ)": 1.97, "r²SCAN-D4": 1.72, "B2GP-PLYP-D3(BJ)": 2.08}, {"member": "e⁻ + Ge(SiH3)4 → Ge(SiH3)3⁻ + SiH3 (X = SiH3, silyl)", "ωB97M-V": 0.43, "PBE0-D3(BJ)": 0.43, "r²SCAN-D4": 0.3, "B2GP-PLYP-D3(BJ)": 0.55, "CCSD(T)": 0.46}, {"member": "e⁻ + GeF4 → GeF3⁻ + F (X = F)", "ωB97M-V": 1.39, "PBE0-D3(BJ)": 1.42, "r²SCAN-D4": 1.55, "B2GP-PLYP-D3(BJ)": 1.54, "CCSD(T)": 1.66}, {"member": "e⁻ + GeCl4 → GeCl3⁻ + Cl (X = Cl)", "ωB97M-V": -0.1, "PBE0-D3(BJ)": -0.03, "r²SCAN-D4": -0.03, "B2GP-PLYP-D3(BJ)": -0.05, "CCSD(T)": -0.01}, {"member": "e⁻ + GeBr4 → GeBr3⁻ + Br (X = Br)", "ωB97M-V": -0.89, "PBE0-D3(BJ)": -0.71, "r²SCAN-D4": -0.72, "B2GP-PLYP-D3(BJ)": -0.73, "CCSD(T)": -0.78}, {"member": "e⁻ + GeI4 → GeI3⁻ + I (X = I)", "ωB97M-V": -1.61, "PBE0-D3(BJ)": -1.39, "r²SCAN-D4": -1.47, "B2GP-PLYP-D3(BJ)": -1.36, "CCSD(T)": -1.51}, {"member": "e⁻ + Ge(NCO)4 → Ge(NCO)3⁻ + NCO (X = NCO, isocyanato)", "ωB97M-V": 0.09, "PBE0-D3(BJ)": 0.17, "r²SCAN-D4": 0.08, "B2GP-PLYP-D3(BJ)": 0.29}, {"member": "e⁻ + Ge(NH2)4 → Ge(NH2)3⁻ + NH2 (X = NH2, amido)", "ωB97M-V": 2.23, "PBE0-D3(BJ)": 2.23, "r²SCAN-D4": 2.1, "B2GP-PLYP-D3(BJ)": 2.3, "CCSD(T)": 2.3}, {"member": "e⁻ + Ge(NHMe)4 → Ge(NHMe)3⁻ + NHMe (X = NHMe, methylamido)", "ωB97M-V": 1.76, "PBE0-D3(BJ)": 1.76, "r²SCAN-D4": 1.55, "B2GP-PLYP-D3(BJ)": 1.88}, {"member": "e⁻ + Ge(NMe2)4 → Ge(NMe2)3⁻ + NMe2 (X = NMe2, dimethylamido)", "ωB97M-V": 1.26, "PBE0-D3(BJ)": 1.21, "r²SCAN-D4": 0.98, "B2GP-PLYP-D3(BJ)": 1.4}, {"member": "e⁻ + Ge(OH)4 → Ge(OH)3⁻ + OH (X = OH, hydroxo)", "ωB97M-V": 1.87, "PBE0-D3(BJ)": 1.92, "r²SCAN-D4": 1.9, "B2GP-PLYP-D3(BJ)": 2.01, "CCSD(T)": 2.09}, {"member": "e⁻ + Ge(OMe)4 → Ge(OMe)3⁻ + OCH3 (X = OMe, methoxo)", "ωB97M-V": 1.19, "PBE0-D3(BJ)": 1.18, "r²SCAN-D4": 1.11, "B2GP-PLYP-D3(BJ)": 1.44, "CCSD(T)": 1.5}, {"member": "e⁻ + Ge(OEt)4 → Ge(OEt)3⁻ + OEt (X = OEt, ethoxo)", "note": "OEt keeps 1 imaginary mode, of up to 64i cm⁻¹, which pushing the atoms that way didn't remove.", "ωB97M-V": 1.18, "PBE0-D3(BJ)": 1.16, "r²SCAN-D4": 1.09, "B2GP-PLYP-D3(BJ)": 1.42}, {"member": "e⁻ + Ge(SH)4 → Ge(SH)3⁻ + SH (X = SH, sulfanyl)", "ωB97M-V": 0.19, "PBE0-D3(BJ)": 0.28, "r²SCAN-D4": 0.21, "B2GP-PLYP-D3(BJ)": 0.27, "CCSD(T)": 0.23}, {"member": "e⁻ + Ge(SMe)4 → Ge(SMe)3⁻ + SMe (X = SMe, methanethiolato)", "ωB97M-V": 0.42, "PBE0-D3(BJ)": 0.51, "r²SCAN-D4": 0.41, "B2GP-PLYP-D3(BJ)": 0.53}], "agreement": {"margin": 0.05, "all methods": {"on_each_member's_sign": {"agree": 17, "disagree": 0, "too_close_to_tell": 1}, "on_each_pair's_order": {"agree": 140, "disagree": 6, "too_close_to_tell": 7}}, "PBE0-D3(BJ) against ωB97M-V": {"on_each_member's_sign": {"agree": 17, "disagree": 0, "too_close_to_tell": 1}, "on_each_pair's_order": {"agree": 143, "disagree": 0, "too_close_to_tell": 10}, "mean_difference": 0.0378, "mean_absolute_difference_as_percent_of_the_mean_size": 4.3, "mean_absolute_difference_in_changes_between_members_as_percent_of_their_mean_size": 6.4}, "r²SCAN-D4 against ωB97M-V": {"on_each_member's_sign": {"agree": 17, "disagree": 0, "too_close_to_tell": 1}, "on_each_pair's_order": {"agree": 141, "disagree": 5, "too_close_to_tell": 7}, "mean_difference": -0.0589, "mean_absolute_difference_as_percent_of_the_mean_size": 9.9, "mean_absolute_difference_in_changes_between_members_as_percent_of_their_mean_size": 13.5}, "B2GP-PLYP-D3(BJ) against ωB97M-V": {"on_each_member's_sign": {"agree": 17, "disagree": 0, "too_close_to_tell": 1}, "on_each_pair's_order": {"agree": 143, "disagree": 0, "too_close_to_tell": 10}, "mean_difference": 0.128, "mean_absolute_difference_as_percent_of_the_mean_size": 10.2, "mean_absolute_difference_in_changes_between_members_as_percent_of_their_mean_size": 6.4}, "CCSD(T) against ωB97M-V": {"on_each_member's_sign": {"agree": 11, "disagree": 0, "too_close_to_tell": 1}, "on_each_pair's_order": {"agree": 62, "disagree": 1, "too_close_to_tell": 3}, "mean_difference": 0.113, "mean_absolute_difference_as_percent_of_the_mean_size": 8.5, "mean_absolute_difference_in_changes_between_members_as_percent_of_their_mean_size": 7.4}}}]}